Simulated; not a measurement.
{"formula": "NiPdF2", "space_group": "R-3m", "property": "electric field gradients and quadrupole couplings", "method": {"name": "r²SCAN+U+rVV10 (U = 2.4 eV on Ni)", "program": "our DFT code", "known_error": "In our tests on 74 crystals, none a known magnet or with a U, 83 quadrupole couplings lay typically 10% from the measured ones, but small ones can be far off, and in four salts with nearly degenerate d orbitals Fe's Mössbauer splittings were mostly 1.6 to 3 times too large."}, "notes": ["The gradients are for atoms at rest. Vzz is the tensor's principal value of largest size. A coupling is the size of eQVzz/h, for the isotope's tabulated quadrupole moment Q (Stone, IAEA, INDC(NDS)-0833, 2021).", "The gradient at Ni is less sure than the known error says. In our repeats of gradients over 0.3 × 10²¹ V/m² that passed our other checks, our DFT code's and VASP's sizes differed by over a quarter at 17 of 48 sites of Ni and 12 of 44 of Ir, against 4% of all others.", "The remaining notes are on the crystal's structure and ground state.", "r²SCAN+U+rVV10 can choose the wrong magnetic order, or give one to a crystal that really has none."], "caution": "Some of these results are doubtful; see the notes after them.", "structure": {"cell": {"a": 2.869, "c": 23.519}, "sites": [["Ni", "3a", 0, 0, 0], ["Pd", "3b", 0, 0, 0.5], ["F", "6c", 0, 0, 0.3793]], "relaxed_in": "r²SCAN+U+rVV10 (U = 2.4 eV on Ni)", "starting_structure": "a calculated one from the Alexandria database"}, "values": {"sites": {"Ni": {"Vzz_1e21_V_per_m2": 0.27, "asymmetry": 0.0, "Vzz_axis": "along c", "isotope": "61Ni", "quadrupole_coupling_size_MHz": 1.07, "highest_NQR_line_MHz": 0.533}, "Pd": {"Vzz_1e21_V_per_m2": null}, "F": {"Vzz_1e21_V_per_m2": -0.95, "asymmetry": 0.0}}}, "ground_state": {"method": "r²SCAN+U+rVV10", "program": "our DFT code", "energy_above_hull_meV_per_atom": 533, "magnetic_order": "antiferromagnetic", "kind_of_order_is_decided_in_this_method": false}, "notes_on_the_results": {"notes": ["In 10²¹ V/m², Vzz comes out as −17.3 (asymmetry 0.00) at Pd. That isn't given as a value, since it's what is left of large parts that cancel, on which our codes have disagreed.", "By Löwdin's projections, Ni's d orbitals hold 8.23 electrons, and dxy + dx²−y² − (dxz + dyz)/2 − dz² is 0.00, with z along the axis of Vzz. These counts move charge from anions to cations, so they compare only between sites with like neighbours, and to about 0.03 electron. A positive imbalance makes Vzz more positive, but uneven p orbitals, which aren't counted, often outweigh it.", "At F, a coarser mesh of k-points may change the gradient by up to a quarter, or by 0.04 × 10²¹ V/m² where it is small.", "The gradients are those of the magnetic state, whose order, uneven filling of the orbitals or slight distortion can give a site a gradient or an asymmetry that the structure's symmetry forbids. Where it makes a site's atoms differ, the largest is given. Vzz runs from −0.95 to −0.92 at F. An NQR line leaves out the hyperfine field of that order, which would split it.", "The remaining notes are on the crystal's structure and ground state.", "The crystal's strongest bonds, judged by their lengths, formed layers before its relaxation, and now form a three-dimensional network.", "The magnetic order is undecided, since the lowest states are too close to rank with confidence.", "The electrons with a U may settle in several states, and this is the lowest that a search found in this cell.", "The crystal comes out as a metal with its U, which suits insulators: a U favours moments, and an order of charges or orbitals that would open a gap can be missed."]}, "run_times": {"this_property": ["Our DFT code, r²SCAN+U+rVV10 single point with electric field gradients, 2 runs (8 atoms, spin-polarised): 64 s (1,936 k-points) and 1.9 min (4,096 k-points) on 16 vCPUs (AMD EPYC).", "Our DFT code, r²SCAN+U+rVV10 single point (8 atoms, 2,700 k-points, spin-polarised): 7.8 min on 16 vCPUs (AMD EPYC).", "Together these used 2.9 vCPU-hours."]}}